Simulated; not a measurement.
{"series": "SiCl2N(C(CH3)(NCH3))(CH3)* → Me-amd* + SiCl2* (Me-amd is N,N'-dimethylacetamidinate, C4H9N2), on the clean faces of conductors", "what_changes": "the face", "about": "These values are gathered from the members' own records, and the series may have further members that aren't given here. A pair of members is compared in the methods that have both. The methods disagree on it if two put it in opposite orders, each by more than any stated margin, and it's otherwise too close to tell if one is within that margin. Signs are counted likewise. A percentage is null where the mean size is within the margin. Agreement between methods doesn't show that they're right.", "quantities": [{"quantity": "the reaction's energy, in eV", "methods_and_checks": ["Plane-wave PAW DFT. rev-vdW-DF2 made the structures and vibrations, from starts that learned potentials proposed, and r²SCAN+rVV10, optB88-vdW and RPBE are single points on those structures. optB88-vdW is close kin to rev-vdW-DF2, so their agreement shows little, and RPBE has no dispersion, so it binds large fragments too weakly. A star marks what is adsorbed. Each fragment is alone in its cell on a clean face, where a film that grows is crowded and rough. Energies are electronic, with no zero-point energy unless they say so. Against 9 binding energies of H, O and small molecules on Ru, Rh and Ir, derived from measurements, the mean absolute error was 0.33 eV (29% of the mean size) in rev-vdW-DF2, 0.49 (43%) in r²SCAN+rVV10, 0.33 (29%) in optB88-vdW and 0.29 (25%) in RPBE. In rev-vdW-DF2, all of them were too strong. RPBE's error is mostly that of NH₃ and two alkanes, which it binds too weakly or not at all. In rev-vdW-DF2, 7 differences between them of over 0.2 eV (0.61 on average) were 25% off, and 100% had the right sign. So rev-vdW-DF2 missed our pass mark (0.2 eV and 25%, with differences under 50% off and 85% right in sign). Trends between faces are barely tested. No measured case had a halogen, a precursor or a large ligand, or was on Mo or a compound."], "members": [{"member": "CoSi(100)", "rev-vdW-DF2": 0.17, "r²SCAN+rVV10": 0.09, "optB88-vdW": 0.29, "RPBE": 0.03}, {"member": "CoSi₂(110)", "rev-vdW-DF2": 0.0, "r²SCAN+rVV10": 0.13, "optB88-vdW": -0.1, "RPBE": -0.58}, {"member": "CoSi₂(111)", "rev-vdW-DF2": 0.38, "r²SCAN+rVV10": 0.25, "optB88-vdW": 0.45, "RPBE": 0.15}, {"member": "CsCl-type RuSi(110)", "rev-vdW-DF2": 0.11, "r²SCAN+rVV10": 0.13, "optB88-vdW": 0.34, "RPBE": 0.08}, {"member": "IrSi(011)", "rev-vdW-DF2": -0.22, "r²SCAN+rVV10": -0.28, "optB88-vdW": -0.16, "RPBE": -0.52}, {"member": "MnP-type RhSi(011)", "rev-vdW-DF2": -0.07, "r²SCAN+rVV10": -0.02, "optB88-vdW": -0.05, "RPBE": -0.38}, {"member": "NiSi(010)", "rev-vdW-DF2": -0.59, "r²SCAN+rVV10": -0.77, "optB88-vdW": -0.56, "RPBE": -0.98}, {"member": "NiSi(111)", "rev-vdW-DF2": -0.17, "r²SCAN+rVV10": -0.22, "optB88-vdW": -0.19, "RPBE": -0.76}, {"member": "NiSi₂(111)", "rev-vdW-DF2": 0.14, "r²SCAN+rVV10": 0.23, "optB88-vdW": 0.16, "RPBE": -0.1}, {"member": "ScSi(010)", "rev-vdW-DF2": -1.01, "r²SCAN+rVV10": -0.97, "optB88-vdW": -1.01, "RPBE": -1.16}, {"member": "δ-Ni₂Si(100)", "rev-vdW-DF2": 0.14, "r²SCAN+rVV10": 0.07, "optB88-vdW": 0.26, "RPBE": 0.13}], "agreement": {"margin": 0.05, "all methods but RPBE": {"on_each_member's_sign": {"agree": 9, "disagree": 1, "too_close_to_tell": 1}, "on_each_pair's_order": {"agree": 43, "disagree": 4, "too_close_to_tell": 8}}, "all methods": {"on_each_member's_sign": {"agree": 7, "disagree": 2, "too_close_to_tell": 2}, "on_each_pair's_order": {"agree": 41, "disagree": 7, "too_close_to_tell": 7}}, "r²SCAN+rVV10 against rev-vdW-DF2": {"on_each_member's_sign": {"agree": 9, "disagree": 0, "too_close_to_tell": 2}, "on_each_pair's_order": {"agree": 44, "disagree": 1, "too_close_to_tell": 10}, "mean_difference": -0.0218, "mean_absolute_difference_as_percent_of_the_mean_size": 30.0, "mean_absolute_difference_in_changes_between_members_as_percent_of_their_mean_size": 26.3}, "optB88-vdW against rev-vdW-DF2": {"on_each_member's_sign": {"agree": 9, "disagree": 0, "too_close_to_tell": 2}, "on_each_pair's_order": {"agree": 47, "disagree": 0, "too_close_to_tell": 8}, "mean_difference": 0.05, "mean_absolute_difference_as_percent_of_the_mean_size": 26.3, "mean_absolute_difference_in_changes_between_members_as_percent_of_their_mean_size": 22.8}, "RPBE against rev-vdW-DF2": {"on_each_member's_sign": {"agree": 8, "disagree": 1, "too_close_to_tell": 2}, "on_each_pair's_order": {"agree": 45, "disagree": 2, "too_close_to_tell": 8}, "mean_difference": -0.27, "mean_absolute_difference_as_percent_of_the_mean_size": 99.0, "mean_absolute_difference_in_changes_between_members_as_percent_of_their_mean_size": 52.6}}}, {"quantity": "the barrier, as the rise from the reactants to the highest of them, the top and the products, in eV", "methods_and_checks": ["Plane-wave PAW DFT. rev-vdW-DF2 made the structures and vibrations, from starts that learned potentials proposed, and r²SCAN+rVV10, optB88-vdW and RPBE are single points on those structures. optB88-vdW is close kin to rev-vdW-DF2, so their agreement shows little, and RPBE has no dispersion, so it binds large fragments too weakly. A star marks what is adsorbed. Each fragment is alone in its cell on a clean face, where a film that grows is crowded and rough. Energies are electronic, with no zero-point energy unless they say so. Against 15 barriers of small molecules on Ru, Rh, Ir and NiAl, derived from measurements (three are those of functionals that match molecular beams, one of them RPBE), the mean absolute error was 0.41 eV (46% of the mean size) in rev-vdW-DF2, 0.50 (55%) in r²SCAN+rVV10, 0.35 (39%) in optB88-vdW and 0.16 (18%) in RPBE. On average rev-vdW-DF2 put the 7 from the gas 0.56 eV (77%) too low, the 5 splittings on the surface 0.29 eV (31%) too low and the 3 recombinations 0.28 eV (22%) too high. In rev-vdW-DF2, 29 differences between them of over 0.2 eV (0.87 on average) were 58% off, and 86% had the right sign. So rev-vdW-DF2 missed our pass mark (0.2 eV and 25%, with differences under 50% off and 85% right in sign). RPBE met it. Trends between faces are barely tested. No measured case had a halogen, a precursor or a large ligand, or was on Mo or a silicide."], "members": [{"member": "CoSi(100)", "r²SCAN+rVV10": 0.64, "optB88-vdW": 0.53, "RPBE": 0.59}, {"member": "CoSi₂(110)", "rev-vdW-DF2": 0.27, "r²SCAN+rVV10": 0.49, "optB88-vdW": 0.17, "RPBE": 0.0}, {"member": "CoSi₂(111)", "rev-vdW-DF2": 0.73, "r²SCAN+rVV10": 0.7, "optB88-vdW": 0.8, "RPBE": 0.81}, {"member": "CsCl-type RuSi(110)", "note": "The minimum just after the top lies 0.30 eV below the products apart, so the way back from there is that much higher.", "rev-vdW-DF2": 0.39, "r²SCAN+rVV10": 0.5, "optB88-vdW": 0.45, "RPBE": 0.5}, {"member": "IrSi(011)", "rev-vdW-DF2": 0.57, "r²SCAN+rVV10": 0.49, "optB88-vdW": 0.77, "RPBE": 0.98}, {"member": "MnP-type RhSi(011)", "r²SCAN+rVV10": 0.67, "optB88-vdW": 0.58, "RPBE": 0.65}, {"member": "NiSi(010)", "rev-vdW-DF2": 0.39, "r²SCAN+rVV10": 0.5, "optB88-vdW": 0.39, "RPBE": 0.33}, {"member": "NiSi(111)", "rev-vdW-DF2": 0.63, "r²SCAN+rVV10": 0.7, "optB88-vdW": 0.61, "RPBE": 0.51}, {"member": "NiSi₂(111)", "rev-vdW-DF2": 0.79, "r²SCAN+rVV10": 0.93, "optB88-vdW": 0.81, "RPBE": 0.95}, {"member": "ScSi(010)", "note": "Further bonds part past its top.", "rev-vdW-DF2": 0.19, "r²SCAN+rVV10": 0.26, "optB88-vdW": 0.18, "RPBE": 0.19}, {"member": "δ-Ni₂Si(100)", "rev-vdW-DF2": 0.33, "r²SCAN+rVV10": 0.33, "optB88-vdW": 0.41, "RPBE": 0.48}]}]}